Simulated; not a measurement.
{"formula": "RbCaIrH6", "space_group": "F-43m", "property": "electric field gradients and quadrupole couplings", "method": {"name": "r²SCAN", "program": "dft", "known_error": "In our tests on 74 crystals, 83 quadrupole couplings of various elements lay typically 10% from the measured ones, and within 25% four times in five, though small ones can be far off."}, "notes": ["The gradients are for atoms at rest. Vzz is the tensor's principal value of largest size. A coupling is the size of eQVzz/h, for the isotope's tabulated quadrupole moment Q (Stone, IAEA, INDC(NDS)-0833, 2021).", "Spin–orbit coupling is left out, which can move the gradients at and beside Ir. In our tests it moved some heavy elements' by next to nothing, and Bi's in Bi₂Se₃ by over half.", "Our tests had no ²H.", "The remaining notes are on the crystal's structure and ground state.", "The gap in r²SCAN is typically 20 to 30% too narrow, by our tests.", "With spin–orbit coupling a gap in r²SCAN is usually too narrow, so it needn't be nearer the real one than the gap without."], "caution": "The crystal's structure or ground state is in some doubt; see the notes after the results.", "structure": {"cell": {"a": 7.733}, "sites": [["Rb", "4a", 0, 0, 0], ["Ca", "4b", 0.5, 0.5, 0.5], ["Ir", "4c", 0.25, 0.25, 0.25], ["H", "24g", 0.0334, 0.25, 0.25]], "relaxed_in": "r²SCAN", "starting_structure": "a calculated one, made by putting other elements into a structure from the Materials Project or the Crystallography Open Database and relaxing it with the learned potential PET-OMat"}, "values": {"sites": {"Rb": {"Vzz_1e21_V_per_m2": 0.0}, "Ca": {"Vzz_1e21_V_per_m2": 0.0}, "Ir": {"Vzz_1e21_V_per_m2": 0.0}, "H": {"Vzz_1e21_V_per_m2": 1.16, "asymmetry": 0.02, "Vzz_axis": "along ⟨100⟩ (towards a neighbouring Ir)", "isotope": "2H", "quadrupole_coupling_size_MHz": 0.081, "highest_NQR_line_MHz": 0.061}}}, "ground_state": {"method": "r²SCAN", "program": "dft", "energy_above_hull_meV_per_atom": 70, "magnetic_order": "none"}, "notes_on_the_results": {"notes": ["Among the atoms of H, Vzz lies along 3 different directions.", "The remaining notes are on the crystal's structure and ground state.", "The crystal lies 70 meV per atom above another structure of this formula, one from our own calculations in space group P2_1/m."]}, "run_times": {"this_property": ["r²SCAN single point with electric field gradients (9 atoms, 7×7×7 k-mesh): 3 s on 4 vCPUs (AMD EPYC)."]}}